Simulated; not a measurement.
{"formula": "Ag4Au2Sn", "space_group": "C2/m", "property": "optical response and colour of a metal", "method": {"name": "r²SCAN", "program": "dft", "known_error": "In our tests on 21 metals, its reflectance near 633 nm missed the measured one by 4 percentage points in the median, but by 19 to 28 in copper, TiN and AuAl₂, and in an earlier test by 38 in VN."}, "notes": ["The spectrum is that of independent particles, without local fields or spin–orbit coupling. The free electrons' damping isn't calculated, but taken as 0.1 eV. The transitions between bands are smeared by 0.1 eV, and their lifetimes, which would smooth peaks and dips, are left out.", "A reflectance is a flat surface's at normal incidence, and the colour is that of its mirror reflection in daylight. They and ε are means over polarisations. The film is free-standing and has that mean ε, and the sunlight is AM1.5G. The sphere is far smaller than the wavelength, and a value for a range is a mean over photon energy.", "r²SCAN puts the filled d bands of Ag and Au too high, so any transitions from them begin too low, in a true metal by some tenths of an eV.", "The lowest plasmon is taken as the first energy at which ε₁ rises through zero with an ε₂ under 2, or under 5 if that zero is sharp."], "caution": "The crystal's structure or ground state is in some doubt; see the notes after the results.", "values": {"unscreened_plasma_energy_of_free_electrons_eV": 6.06, "least_unscreened_plasma_energy_over_polarisations_eV": 5.08, "polarisation_of_plasmon_and_onset": "in the direction in which the crystal conducts best", "lowest_plasmon_eV": null, "interband_onset_eV": null, "reflectance_percent": {"450 nm": 64, "550 nm": 71, "633 nm": 72, "650 nm": 72}, "permittivity_at_633_nm": {"ε1": -16, "ε2": 19}, "interband_ε2": {"0.5 eV": 43, "0.75 eV": 46, "1 eV": 43, "1.25 eV": 32, "1.5 eV": 31, "2 eV": 18, "3 eV": 7.8, "5 eV": 4.1}, "plasmonic_quality_−ε1/ε2_at_633_nm": 0.86, "colour_CIELAB": {"L*": 87, "a*": -1, "b*": 5, "C*": 5}, "sunlight_absorbed_by_an_opaque_piece_percent": 28, "daylight_through_a_10_nm_film_percent": 25, "width_of_hyperbolic_range_eV": 0.0, "absorption_of_a_small_sphere_in_water_um2_per_um3": {"400 to 700 nm": 18, "700 to 1350 nm": 3.5}, "mean_interband_ε2_from_800_to_2500_nm": 39}, "structure": {"cell": {"a": 6.62, "b": 7.987, "c": 5.083, "beta": 103.34}, "sites": [["Ag", "8j", 0.1003, 0.3191, 0.7782], ["Au", "4i", 0.2242, 0, 0.5964], ["Sn", "2a", 0, 0, 0]], "relaxed_in": "r²SCAN", "starting_structure": "a calculated one from the Alexandria database"}, "ground_state": {"method": "r²SCAN", "program": "dft", "energy_above_hull_meV_per_atom": 78, "magnetic_order": "none"}, "notes_on_the_results": {"notes": ["The free electrons' plasma energy is 6.06 eV (6.8 at 52° from c, 6.2 at 38° from a and 5.1 along b). The plasmon is given for light polarised in the direction in which the crystal conducts best. That polarisation's ε₁ first rises through zero at 7.54 eV, but with an ε₂ of 2.8 that is too damped to count as a plasmon. With such a loss a zero counts only if its width is under a fifth of its energy, and this one's width is more than that energy. That polarisation has no plasmon up to 22 eV.", "For light polarised in the direction in which the crystal conducts best, the ε₂ of the transitions between bands is already over 1 at 0.3 eV, the lowest energy that is looked at, so no onset is given.", "At 633 nm, by axis, ε is −24 + 20i at 27° from c, −14 + 15i at 41° from a and −10 + 22i along b. Depending on the polarisation, the reflectance runs from 66 to 79%, a contrast of 14 points by the unrounded values.", "The absorption of a small sphere of it in water has no strong, clear peak between 0.5 and 5 eV, but rises to 97 μm² per μm³ by 5 eV. The sphere's plasmon needs ε₁ near −3.5 and a small ε₂.", "From 7.54 eV to 7.88 eV, ε₁ is negative for one polarisation and positive for another. But to count as hyperbolic it has to be larger in size than ε₂ in both, and no such range is 0.05 eV wide. Within that stretch it comes nearest at 7.78 eV, where ε is −0.06 + 2.7i along b and 0.07 + 2.6i at 51° from a.", "The remaining notes are on the crystal's structure and ground state.", "The crystal's relaxation moved far from the starting structure."]}, "run_times": {"this_property": ["r²SCAN single point with independent-particle optics (7 atoms, 504 k-points, 252-point k-mesh for the optics, 105 bands, k·p interpolation between the k-points): 3.3 min on 4 vCPUs (Intel Xeon)."]}}